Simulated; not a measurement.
{"formula": "Rb2MoI2Cl4", "space_group": "I4/mmm", "property": "magnetic ordering temperature, exchange couplings and magnons", "method": {"name": "r²SCAN+U+rVV10 (U = 2.7 eV on Mo) fit to collinear orders' energies, with a classical Monte Carlo", "program": "The DFT code and UppASD 6.0.2", "known_error": "On oxides and fluorides with a U it was mostly too low, and came within a quarter of the measured ordering temperature for 7 of 9 in our first test but only 1 of 11 in a second, where it gave 0.1 to 2 times the measured one, and it was far too high for a ferromagnetic iodide."}, "notes": ["The couplings are from the energies of collinear orders, with the relaxed crystal held. 10 runs were made, in cells of up to 36 atoms. The k-meshes have 16 to 36 points.", "The magnons are from linear spin-wave theory without anisotropy.", "The Curie–Weiss temperature is much rougher than an ordering temperature, and can have the wrong sign where couplings compete.", "A coupling's neighbours are the number of such pairs that an atom of its first site has, on average.", "With the same couplings, quantum spins S would have mean-field and Curie–Weiss temperatures (S + 1)/S times as large as these classical ones.", "With a U the couplings and magnons may still be too strong. Classical spins order too low, which can hide that in the temperature.", "The values leave out spin–orbit coupling.", "The remaining notes are on the crystal's structure and ground state.", "r²SCAN+U+rVV10 can choose the wrong magnetic order, or give one to a crystal that really has none."], "caution": "The crystal's structure or ground state is in some doubt; see the notes after the results.", "values": {"neel_temperature_K": 17, "mean_field_temperature_K": 22, "curie_weiss_temperature_K": -23, "model_keeps_the_order": true, "magnon_bandwidth_meV": 5.9, "fastest_magnon_speed_km_per_s": 4.7, "slowest_magnon_speed_km_per_s": 3.2, "mean_spins_with_what_they_induce_μB": {"Mo": 2.0}, "chief_couplings": [{"pair": "Mo–Mo", "distance_Å": 7.38, "neighbours": 4, "spins": "parallel", "J_meV": -0.03}, {"pair": "Mo–Mo", "distance_Å": 7.47, "neighbours": 8, "spins": "opposed", "J_meV": -0.73}]}, "structure": {"cell": {"a": 7.385, "c": 10.691}, "sites": [["Rb", "4d", 0, 0.5, 0.25], ["Mo", "2a", 0, 0, 0], ["I", "4e", 0, 0, 0.2622], ["Cl", "8h", 0.2282, 0.2282, 0]], "relaxed_in": "r²SCAN+U+rVV10 (U = 2.7 eV on Mo)", "starting_structure": "a calculated one, made by putting other elements into a structure from the Materials Project or the Crystallography Open Database and relaxing it with the learned potential PET-OMat"}, "ground_state": {"method": "r²SCAN+U+rVV10", "program": "dft", "energy_above_hull_meV_per_atom": 84, "magnetic_order": "antiferromagnetic"}, "notes_on_the_results": {"notes": ["They are fitted to E = −Σ J e·e over pairs of unit vectors, so a positive J favours parallel spins. There are 2 couplings, out to 7.5 Å, which take in those of longer bonds. The fit misses the energies by 0.05 meV per spin, where those energies span 5.9 meV per spin.", "All of one atom's couplings add up to: Mo +5.72 meV. In such a sum each counts as positive where it favours this order. In the model, parallel spins lie 5.9 meV per spin above this order, with the structure held.", "In the model this order is stable against every small turn, so no spiral, canting or other order lies lower.", "The remaining notes are on the crystal's structure and ground state.", "The crystal's relaxation began in space group Fmmm with 9 atoms in the primitive cell, and ended within 0.03 Å of the higher symmetry of space group I4/mmm.", "The gap in r²SCAN+U+rVV10 may be too narrow, but a U on Mo or W can also open a gap in a crystal that is really a metal."]}, "run_times": {"this_property": ["r²SCAN+U+rVV10 single point, 2 runs (18 atoms, 36 k-points, spin-polarised): 39 to 53 s each on 4 vCPUs (Intel Xeon).", "r²SCAN+U+rVV10 single point, 8 runs (spin-polarised): from 13 s (18 atoms, 32 k-points) to 75 s (36 atoms, 16 k-points) on 16 vCPUs (Intel Xeon), summing to 4.5 min.", "UppASD, classical Heisenberg Monte Carlo temperature scan with the model's ground state and spin waves (2 spins and 12 couplings per cell, supercells of some thousands of spins): 49 s on 16 vCPUs (AMD EPYC).", "Together these used 91 vCPU-minutes."]}}